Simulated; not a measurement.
{"formula": "SrCu2O4", "space_group": "I4_1/a", "property": "doping limits", "method": {"name": "r²SCAN supercells of the charged native defects, at one k-point, corrected for their size, and set against HSE06's band edges", "program": "VASP 6.6.1, with our DFT code for the band edges and the permittivity, and pydefect 0.10.1 for the correction", "known_error": "Where two crystals' limits differed by 0.75 eV or more, the one with the lower value had reached the higher measured carrier density in 26 of 26 p-type pairs, mostly against three oxides, and 36 of 47 n-type ones, and in wide gaps the limits can be too hopeful by 0.7 eV or more."}, "notes": ["The limits are from vacancies of Sr, Cu and O; interstitial Sr, Cu and O; the antisites O on Sr, O on Cu, Sr on O, Cu on O, Cu on Sr and Sr on Cu. Net charges are in brackets, with any spin. With its electrons paired, each is taken at its usual charges, or, if it has none, at growing charges of both signs, up to one that is too great for it, and beyond 4 only as far as its ions' full charges lead. Unpaired electrons are tried where one of those states has a level for them. A listed state needn't be the defect's stable one anywhere in the gap, and at a high charge may include carriers that the host traps beside it. The supercell has 70 atoms, and its images lie 9.5 Å apart. There, at one mean-value k-point, away from Γ, VASP relaxed 74 defect structures with PBEsol, and then, with r²SCAN, each defect's best at each charge that it held. A relaxation stops, often at its first step in the second functional, once it is predicted to gain under 4 meV more in the first or 8 meV in the second, and that gain is counted. One that runs out of steps may have up to 50 meV left. The size correction (after Kumagai and Oba) uses a static permittivity of 9.6 to 14.7 by axis.", "A limit is the Fermi level at which the first of these native defects costs nothing, and says nothing of whether a dopant dissolves or is shallow.", "The remaining notes are on the crystal's structure and ground state.", "In our tests on oxides and fluorides of Cu or Ag that is beyond divalent, the gap in r²SCAN was typically 45 to 65% narrower than HSE06's, which may itself be too wide."], "structure": {"origin_choice": 2, "cell": {"a": 5.954, "c": 9.464}, "sites": [["Sr", "4a", 0, 0.25, 0.125], ["Cu", "8d", 0, 0, 0.5], ["O", "16f", 0.1426, 0.0103, 0.3283]], "relaxed_in": "r²SCAN", "starting_structure": "a calculated one, made by putting other elements into a structure from the Materials Project or the Crystallography Open Database and relaxing it with the learned potential PET-OMat"}, "values": {"host_band_gap_eV": 2.31, "p_type_limit_above_valence_band_eV": 0.69, "n_type_limit_below_conduction_band_eV": -1.54, "growth_for_these_limits": "the one that needs the least gas"}, "ground_state": {"method": "r²SCAN", "program": "our DFT code", "energy_above_hull_meV_per_atom": 0, "magnetic_order": "none"}, "notes_on_the_results": {"notes": ["Aligned by the mean electrostatic potential, HSE06's valence-band top lies 1.01 eV below r²SCAN's, and its conduction-band bottom 0.33 eV above r²SCAN's, whose gap is 0.97 eV with the supercell's settings. The chemical potentials are bounded by the crystal's competing phases, calculated in our DFT code with r²SCAN at 0 K, and by O₂ at 1000 K and 1 bar, with free energies from CODATA and the NIST-JANAF tables. Any lower form of its own formula is ignored.", "p-type limit: 0.69 eV, counted from the valence-band top into the gap. With the Fermi level there, the O vacancy (2+) costs nothing. This is with chemical potentials, counted from the elements at 0 K, of −5.26 eV for Sr, −0.58 eV for Cu and −0.97 eV for O, in equilibrium with solid CuO from the Materials Project and solid SrCuO₂ from the Materials Project. By these energies the crystal can't form from O₂ at 1000 K and 1 bar (−1.10 eV for O), so the growth that needs the least of that gas is taken, whether or not it is the best. For p-type doping it is usually the worst.", "In that growth, with the Fermi level at the valence-band top, the formation energies, in the order in which the donors would pin it, are −1.38 eV for the O vacancy (2+), −0.68 eV for the O vacancy (+, spin 1/2), −0.47 eV for interstitial Cu (2+, spin 1/2), −0.29 eV for Cu on O (3+), 0.30 eV for Cu on O (2+, spin 1/2), 0.48 eV for Sr on O (3+, spin 1/2), 1.36 eV for Sr on O (2+, spin 1), 0.76 eV for interstitial Cu (+), 1.18 eV for Cu on Sr (+, spin 1), 2.59 eV for interstitial Sr (2+), 1.36 eV for Cu on O (+, spin 1), 3.19 eV for Sr on O (+, spin 1/2), 7.03 eV for O on Sr (2+), 3.87 eV for O on Cu (+, spin 1), 4.41 eV for interstitial Sr (+, spin 1/2) and 7.34 eV for O on Sr (+, spin 3/2). Around the O vacancy (2+), its 2 nearest Cu (at first 1.83 Å away) move about 0.05 Å outwards.", "n-type limit: −1.54 eV, counted from the conduction-band bottom into the gap, and so inside the band. Only with the Fermi level there would the Cu vacancy (3−) cost nothing. This is in the same growth.", "In that growth, with the Fermi level at the conduction-band bottom, the formation energies, in the order in which the acceptors would pin it, are 4.62 eV for the Cu vacancy (3−), 3.23 eV for the Sr vacancy (2−), 4.33 eV for the Cu vacancy (2−, spin 1/2), 2.66 eV for Sr on Cu (−), 5.33 eV for O on Sr (2−), 4.34 eV for the Cu vacancy (−, spin 1), 4.76 eV for O on Cu (−), 5.00 eV for the Sr vacancy (−, spin 1/2) and 5.68 eV for O on Sr (−, spin 1/2). Where a defect costs more at a greater charge, by these energies it never takes that charge with the Fermi level in the gap. Around the Cu vacancy (3−), its 4 nearest O (at first 1.83 Å away) move about 0.25 Å outwards.", "Interstitial Cu (3+), O on Sr (4+), O on Sr (3+), O on Cu (3+), O on Cu (2+), Sr on O (4+), Cu on O (5+), Cu on O (4+) and Cu on Sr (2+) are left out, since each doesn't hold that charge here, and takes electrons from the valence band or from distant atoms. Interstitial O (2−), interstitial O (−), O on Sr (4−), O on Sr (3−), O on Cu (3−), O on Cu (2−), Sr on O (2−), Sr on O (−) and Cu on O (−) are left out, since each doesn't hold that charge here, and gives electrons to the conduction band or to distant atoms. Whether a defect holds a charge was tested only in PBEsol or r²SCAN, so a state that is left out might be held with the Fermi level between r²SCAN's band edge and HSE06's. Both limits lie beyond r²SCAN's own band edges, so such a state could pin the Fermi level sooner. A hole or an electron in a wide orbital that is made of a band's own states is taken to move with that band's edge from r²SCAN to HSE06. The formation energies above include that change, which is 0.33 eV for interstitial Sr (+, spin 1/2), 2.02 eV for O on Sr (2+), 2.02 eV for O on Sr (+, spin 3/2), 0.33 eV for Sr on O (+, spin 1/2) and 1.01 eV for the Sr vacancy (−, spin 1/2). Far inside a band, a charge state that wasn't calculated can form first. So may one that the defect doesn't hold at the band's edge. Such a limit can therefore be too hopeful, by up to about 1 eV."]}, "run_times": {"this_property": ["Our DFT code, r²SCAN single point (14 atoms, 4×4×4 k-mesh): 5 s on 4 vCPUs (Intel Xeon 6975P-C).", "Our DFT code, HSE06 single point with band energies (14 atoms, 5×5×5 k-mesh, bands at 1 k-point): 53 s on 16 vCPUs (Intel Xeon).", "Our DFT code, r²SCAN single point with band energies (14 atoms, 5×5×5 k-mesh, bands at 4 k-points): 5 s on 4 vCPUs (AMD EPYC).", "Our DFT code, r²SCAN DFPT Γ-point phonons, permittivity and Born charges with their ground state (14 atoms, 128 k-points, further k-points of its own for the field's response): 48 s on 16 vCPUs (Intel Xeon).", "pydefect, finite-size charge corrections, 107 runs: 1 to 3 s each on 4 vCPUs (AMD EPYC), summing to 3.8 min.", "Its runs, timed or not, include those on the perfect crystal, and any on an element, but not those behind its hull of competing phases."]}}